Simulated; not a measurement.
{"formula": "Y2Ni4RuGe3", "space_group": "P-4m2", "property": "band gap", "method": {"name": "HSE06, without phonons or spin–orbit coupling", "program": "dft", "known_error": "In our tests HSE06 closed several narrow gaps, of up to 0.3 eV, and an optical one of 0.75 eV. A zero can also be false where the real crystal has a lower symmetry."}, "notes": ["The remaining notes are on the crystal's structure and ground state.", "r²SCAN can give a metal moments that are too large, or that the real one lacks, and can choose the wrong order."], "caution": "The crystal's structure or ground state is in some doubt; see the notes after the results.", "structure": {"cell": {"a": 3.986, "c": 9.924}, "sites": [["Y", "2g", 0, 0.5, 0.2467], ["Ni", "1a", 0, 0, 0], ["Ni", "1b", 0.5, 0.5, 0], ["Ni", "2g", 0, 0.5, 0.6345], ["Ru", "1c", 0.5, 0.5, 0.5], ["Ge", "1d", 0, 0, 0.5], ["Ge", "2g", 0, 0.5, 0.8712]], "relaxed_in": "r²SCAN", "starting_structure": "a calculated one from the Alexandria database"}, "values": {"band_gap_eV": 0.0}, "ground_state": {"method": "r²SCAN", "program": "dft", "energy_above_hull_meV_per_atom": 52, "band_gap_eV": 0.0, "magnetic_order": "ferromagnetic"}, "notes_on_the_results": {"notes": ["Neither spin has a gap at the Fermi level in HSE06.", "HSE06's result is from a start with a U on the d or f orbitals (but none in the result), which ends 27 meV per atom below the usual start, with no atom moved.", "The remaining notes are on the crystal's structure and ground state.", "The ground state leaves out spin–orbit coupling, which is strong on Ru, and can change or remove the moments, and with them the order and any gap."]}, "run_times": {"this_property": ["HSE06 single point with band energies, 2 runs (10 atoms, 147 k-points, bands at 13 k-points, spin-polarised): 2.7 to 3.1 min each on 16 vCPUs (AMD EPYC).", "HSE06 single point (10 atoms, 147 k-points, spin-polarised): 2.4 min on 16 vCPUs (AMD EPYC).", "Together these used 2.2 vCPU-hours."]}}